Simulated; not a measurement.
{"formula": "Cr5SiB2", "space_group": "I4/mcm", "property": "magnetic ground state among collinear orders", "method": {"name": "r²SCAN", "program": "dft", "known_error": "On metals of V to Ni other than oxides and halides in our tests, it told rightly whether a magnet has a net moment or is an antiferromagnet in 82 of 96, made strong magnets' net moments 14% too large on average, and gave moments to 13 of 22 that have no magnetic order. Its competing phases and elements may have used any of our builds. Put on one zero, their energies agreed within 0.13 meV per atom in nine of ten, but about one magnetic run in fifty ended in another state."}, "notes": ["The moments are spins alone, and a site's is that within a sphere whose radius is about 0.4 of its atom's shortest bond.", "A label such as Cr1 counts that element's sites, in the structure's order.", "r²SCAN puts the magnetic metals Cr, Fe and Co too low in energy beside many of their compounds, so one that has been made can seem unstable, most of all where that element is among its competing phases.", "Plain r²SCAN's moments in the antiferromagnetic metals that we tested were about right where the measured ones are large, but 1 to 2 μB too high where those are about 2 μB or less. Plain r²SCAN also gives moments, small or large, to many metals that have no magnetic order."], "caution": "Some of these results are doubtful; see the notes after them.", "structure": {"cell": {"a": 5.675, "c": 10.379}, "sites": [["Cr", "4c", 0, 0, 0], ["Cr", "16l", 0.1695, 0.6695, 0.1358], ["Si", "4a", 0, 0, 0.25], ["B", "8h", 0.3821, 0.8821, 0]], "relaxed_in": "r²SCAN", "starting_structure": "a calculated one from the Materials Project"}, "values": {"magnetic_order": "antiferromagnetic", "kind_of_order_is_decided_in_this_method": true, "net_moment_μB_per_formula_unit": 0.0, "site_moments_μB": {"Cr1": [1.18, -1.18], "Cr2": [1.62, -1.62], "B": [0.09, -0.09]}, "list_of_orders": [{"order": "the ground state's order (spins opposed in all of the Cr1–Cr2 pairs at 2.51 Å, half of the Cr2–Cr2 pairs at 2.69 Å and none at 2.83 Å)", "energy_meV_per_magnetic_atom": -17.4}, {"order": "spins opposed in all of the Cr2–Cr2 pairs at 2.69 Å and all at 2.83 Å (1.2 μB on only 4/5 of the Cr)", "energy_meV_per_magnetic_atom": -4.9}, {"order": "spins opposed in all of the Cr1–Cr2 pairs at 2.51 Å, none of the Cr2–Cr2 pairs at 2.69 Å and none at 2.83 Å (1.0 μB on Cr)", "energy_meV_per_magnetic_atom": 0}]}, "ground_state": {"method": "r²SCAN", "program": "dft", "energy_above_hull_meV_per_atom": 27}, "notes_on_the_results": {"notes": ["By their coarse meshes of k-points, the list's energies can be several meV off.", "Spins are opposed in all of the Cr1–Cr2 pairs at 2.54 Å and in all of the Cr2–Cr2 pairs at 2.70 Å. The spins form alternating (001) layers, 1.4 to 2.4 Å apart.", "This is the lowest state found from 69 collinear starts. The list's distances and energies, per Cr, are from rougher runs with fewer k-points, on the structure relaxed from parallel spins. With the two compared states relaxed and with the full k-points, this state lies 28 meV per Cr below the state that parallel spins led to. Some spins of a parallel start turned over by themselves, so there is no relaxed parallel state to compare with. The list leaves out further states, from +1.9 up."]}}